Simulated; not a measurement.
{"formula": "C6H5CuN4O2S", "space_group": "P2_1/c", "property": "band gap", "method": {"name": "HSE06, without phonons or spin–orbit coupling, but for the values that name the coupling", "program": "dft", "known_error": "In our tests on 80 compounds of Cu or Ag, HSE06 missed the measured gap by 0.35 eV on average, and was usually too narrow."}, "notes": ["HSE06's band edges were sought on its k-mesh, at points where the ground state's bands lie at or near their edges, and where its own levels pointed to a narrower gap. So a place that symmetry doesn't fix is usually taken from those bands, and is only rough.", "Coordinates of k are in the reciprocal axes of the conventional cell."], "structure": {"cell": {"a": 5.901, "b": 13.992, "c": 10.413, "beta": 108.67}, "sites": [["Cu", "4e", 0.0736, 0.0694, 0.4355], ["C", "4e", 0.0113, 0.2225, 0.8827], ["C", "4e", 0.0792, 0.6298, 0.6097], ["C", "4e", 0.2076, 0.7154, 0.9877], ["C", "4e", 0.2394, 0.6161, 0.5415], ["C", "4e", 0.3037, 0.6955, 0.479], ["C", "4e", 0.5001, 0.5145, 0.1538], ["O", "4e", 0.4164, 0.1107, 0.0825], ["O", "4e", 0.5012, 0.7452, 0.8391], ["N", "4e", 0.0538, 0.7012, 0.0555], ["N", "4e", 0.1651, 0.2393, 0.8153], ["N", "4e", 0.3221, 0.0422, 0.3606], ["N", "4e", 0.4723, 0.6863, 0.4073], ["H", "4e", 0.0205, 0.5707, 0.6583], ["H", "4e", 0.2249, 0.1862, 0.7687], ["H", "4e", 0.2255, 0.1938, 0.3086], ["H", "4e", 0.2583, 0.6538, 0.9399], ["H", "4e", 0.3146, 0.5465, 0.5347], ["S", "4e", 0.2503, 0.0259, 0.6716]], "relaxed_in": "r²SCAN+rVV10", "starting_structure": "a measured one from the Crystallography Open Database"}, "values": {"band_gap_eV": 2.13, "gap_type": "indirect", "valence_top_at": "zone-boundary point k = (0.5, 0, 0)", "conduction_bottom_at": "near k = (0.07, 0.05, −0.51)", "least_direct_gap_eV": 2.28, "least_direct_gap_at": "zone-boundary point k = (0.5, 0, 0)", "band_gap_with_spin_orbit_eV": 2.12}, "ground_state": {"method": "r²SCAN+rVV10", "program": "dft", "energy_above_hull_meV_per_atom": 360, "band_gap_eV": 1.03, "magnetic_order": "none"}, "notes_on_the_results": {"notes": ["The gap with spin–orbit coupling is HSE06's, less the 0.01 eV that the coupling takes from the gap in r²SCAN on this structure.", "The remaining notes are on the crystal's structure and ground state.", "Its volume ends 8% smaller than in the measured structure from which it began. The calculation leaves out thermal and zero-point expansion."]}, "run_times": {"this_property": ["HSE06 single point with band energies (76 atoms, 12 k-points, bands at 7 k-points): 46 s on 32 vCPUs (AMD EPYC).", "r²SCAN single point, 2 runs (76 atoms): 7 s (12 k-points) and 23 s (48 k-points) on 16 vCPUs (AMD EPYC).", "r²SCAN single point with band energies, 3 runs (76 atoms, 12 k-points): from 24 s (bands at 37 k-points) to 27 s (bands at 46 k-points) on 16 vCPUs (AMD EPYC), summing to 75 s.", "r²SCAN+SOC single point with band energies (76 atoms, 12 k-points, with a search for the band edges over many further k-points): 42 s on 16 vCPUs (AMD EPYC).", "Together these used 64 vCPU-minutes.", "Of these, the runs added for a study of the band edges with spin–orbit coupling (methods run: r²SCAN, r²SCAN+SOC) used 39 vCPU-minutes.", "A calculation may also rest on runs that weren't added for it."]}}